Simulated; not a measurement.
{"formula": "SrO", "space_group": "Fm-3m", "property": "point defect", "of": {"defect": "C on O's site"}, "method": {"name": "DD-RSH-CAM supercell at one k-point, with the atoms held where r²SCAN left them after a search in PBEsol, and corrected for its size", "program": "VASP 6.6.1, with our DFT code for the band gap and the permittivities, and pydefect 0.10.1 for the correction", "known_error": "Four deep acceptors' levels were 0.4 to 1.2 eV deeper than measured."}, "notes": ["In our tests on nine oxides of Zn, Cd or main-group metals, DD-RSH-CAM's gap was always wider than the measured one, by 0.7 eV on average. So this gap may be too wide, and levels may lie nearer one edge or both than is given.", "The remaining notes are on the crystal's structure and ground state.", "The gap in r²SCAN is typically 20 to 30% too narrow, by our tests."], "caution": "Some of these results are doubtful; see the notes after them.", "values": {"host_band_gap_eV": 6.39, "stable_charges": [4, 0, -1, -2], "further_charges_may_be_stable": true, "transition_levels": [{"charges": "+4/0", "above_valence_band_eV": 3.18, "below_conduction_band_eV": 3.21}, {"charges": "0/-1", "above_valence_band_eV": 4.58, "below_conduction_band_eV": 1.81}, {"charges": "-1/-2", "above_valence_band_eV": 5.55, "below_conduction_band_eV": 0.84}]}, "structure": {"cell": {"a": 5.16}, "sites": [["Sr", "4a", 0, 0, 0], ["O", "4b", 0.5, 0.5, 0.5]], "relaxed_in": "r²SCAN", "starting_structure": "a measured one from the Crystallography Open Database"}, "ground_state": {"method": "r²SCAN", "program": "our DFT code", "energy_above_hull_meV_per_atom": 0, "magnetic_order": "none"}, "notes_on_the_results": {"notes": ["Charges from +4 to −2 were calculated, in a supercell of 54 atoms whose images lie 10.9 Å apart. There, at one mean-value k-point, away from Γ, VASP relaxed 23 defect structures with PBEsol, and then, with r²SCAN, the best at each charge that the defect held. A relaxation stops, often at its first step in the second functional, once it is predicted to gain under 4 meV more in the first or 8 meV in the second, and that gain is counted. One that runs out of steps may have up to 50 meV left. The size correction (after Kumagai and Oba) uses a static permittivity of 17.0.", "VASP then ran DD-RSH-CAM on seven of the defect's structures and on the perfect cell, with the atoms held. Those are the states that were stable in r²SCAN or might become so, and the hybrid hasn't tested any other charge. The valence-band top is the perfect cell's highest level, moved by r²SCAN's step from its k-point to the true top, and the gap of 6.4 eV is DD-RSH-CAM's by our DFT code. DD-RSH-CAM's share of exact exchange falls from 100% at short range to 28% at long range, which is the inverse of the crystal's electronic permittivity, and is half way between at 0.3 Å.", "As the Fermi level rises through the gap, the defect's charge goes from +4 to 0, then −1, then −2. (+4/0) lies 3.18 eV above the valence-band top and 3.21 eV below the conduction-band bottom. It takes more than one electron at once (negative U), and there the charge +3 lies 0.68 eV higher, +2 lies 0.72 eV higher and +1 lies 0.53 eV higher. (0/−1) lies 4.58 eV above the valence-band top and 1.81 eV below the conduction-band bottom. (−1/−2) lies 5.55 eV above the valence-band top and 0.84 eV below the conduction-band bottom.", "Counting from the valence-band top, the study from r²SCAN's energies, in HSE06's gap of 4.8 eV, has (+4/0) at 1.93 eV; (0/−1) at 3.37 eV; (−1/−2) at 4.35 eV. That puts (+4/0) 2.86 eV, (0/−1) 1.43 eV and (−1/−2) 0.45 eV below HSE06's conduction-band bottom.", "At a charge of −2, it has 6 Sr at 2.57 Å, where O had 6 Sr at 2.58 Å. At a charge of −1, with one unpaired electron and 73% of the atoms' spin on one C, it has 6 Sr at 2.53 to 2.65 Å, where O had 6 Sr at 2.58 Å. At a charge of 0, with two unpaired electrons and 78% of the atoms' spin on one C, it has 6 Sr at 2.64 to 2.68 Å, where O had 6 Sr at 2.58 Å. At a charge of +4, it has 3 O at 1.47 Å and 3 Sr at 2.57 Å, where O had 6 Sr at 2.58 Å, and lies 2.4 Å off the site, and 3 O atoms have moved 0.7 Å off their sites.", "At a charge of +4, DD-RSH-CAM leaves a force of 0.7 eV/Å, net of any in the perfect cell, on an atom, so that state might gain up to some tenths of an eV by relaxing.", "No charge more positive than +4 was calculated, though it may reach one, so a level may be missing. Each charge's spin was chosen in PBEsol, at a k-point that splits degenerate levels, so a higher one may be the true one. At a charge of +4 it has moved so far that it is really an interstitial beside a vacancy. Only the nearest neighbours are listed, so longer bonds may be left out.", "The remaining notes are on the crystal's structure and ground state.", "Learned potentials relaxed some other structures of this formula and put them higher, and DFT didn't calculate them, so one may still be lower."]}, "run_times": {"this_property": ["Our DFT code, r²SCAN DFPT permittivity and Born charges with their ground state (2 atoms, 7×7×7 k-mesh, 7×7×7 k-mesh for the density and further k-points of its own for the field's response): 2 s on 4 vCPUs (AMD EPYC).", "Our DFT code, RPA@r²SCAN dielectric matrix at one q-point with its ground state (2 atoms, 16 k-points, 308 empty bands, 150 eV screening cutoff): 1 s on 4 vCPUs (AMD EPYC).", "Our DFT code, DD-RSH-CAM single point (2 atoms, 5×5×5 k-mesh): 3 s on 16 vCPUs (AMD EPYC).", "Our DFT code, DD-RSH-CAM's screened stand-in single point with band energies (2 atoms, 5×5×5 k-mesh, bands at 2 k-points): 4 s on 16 vCPUs (AMD EPYC).", "Our DFT code, r²SCAN single point (2 atoms, 7×7×7 k-mesh): 2 s on 4 vCPUs (AMD EPYC).", "Our DFT code, HSE06 single point with band energies (2 atoms, 5×5×5 k-mesh, bands at 2 k-points): 4 s on 16 vCPUs (AMD EPYC).", "Our DFT code, r²SCAN single point with band energies (2 atoms, 8×8×8 k-mesh, bands at 4 k-points): 2 s on 4 vCPUs (AMD EPYC).", "Our DFT code, r²SCAN DFPT Γ-point phonons, permittivity and Born charges with their ground state (2 atoms, 7×7×7 k-mesh, 7×7×7 k-mesh for the density and further k-points of its own for the field's response): 7 s on 4 vCPUs (AMD EPYC).", "pydefect, finite-size charge corrections, 31 runs: 2 to 3 s each on 4 vCPUs, summing to 67 s.", "Its runs, timed or not, include those on the perfect crystal, and the semilocal search for the defect's structures."]}}